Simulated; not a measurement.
{"formula": "YCu2Sn2", "space_group": "C2/m", "property": "orbital make-up of the electronic states", "method": {"name": "r²SCAN, with Löwdin's projections of the states", "program": "our DFT code", "known_error": "In our tests on 61 crystals, our DFT code and VASP agreed within 0.05 eV on a centre and 1 point on a share nine times in ten, but another choice of orbitals often changes a share by 10 to 60% of itself, and typically moves a centre by 0.1 eV, or by 0.3 for an early metal's d and 0.7 for a metal's p."}, "notes": ["Our DFT code projects the states on free atoms' orbitals, made orthogonal by Löwdin's method, and our own script averages over energy, so counts and shares are approximate.", "A shell's centre is the mean energy of the middle 80% of its filled states, over all its element's atoms, and its marks are the means around their 10% and 90% points. Its count includes its share of the bonds, so a formally empty shell has one too.", "Energies are from the Fermi level, and states are counted down to −12 eV, or −17 for Y 4d, Sn 5s and Sn 5p. A shell may have gaps between its marks, so its centre is a mean and needn't be a level. Weight in a distant band can pull a mark far out, and the centre too.", "Densities of states are of both spins, and are converged to about 5%, except beside narrow peaks and in dips. Those at the Fermi level are averaged over about 0.1 eV, so beside a steep edge they take in its tail.", "The rest of the states lies in shells that aren't named, such as most elements' outer s, or in no orbital, as between the atoms. Most metals' empty p shells aren't projected on, so their neighbours' counts and shares take in part of that weight.", "The d shell of Y is wide enough to take in part of the neighbours' states, so its weight in the filled states and at the Fermi level can be too high.", "These states are calculated without spin–orbit coupling, which would split Sn 5p.", "The remaining notes are on the crystal's structure and ground state.", "r²SCAN puts grey tin, the reference for Sn, about 0.1 eV per atom too far below white tin, the metal (against the real difference in Mehl et al., arXiv:2010.07168). So a metal's formation energy can be about 0.1 eV too high for each Sn atom, as our fit to measured intermetallics also finds, with a wide scatter. That changes its energy above the hull only where elemental Sn is a competing phase."], "values": {"filled_shells": {"Y 4d": {"electrons_per_atom": 2.1, "centre_eV": -2.4, "lower_mark_eV": -7.0, "upper_mark_eV": -0.4}, "Cu 3d": {"electrons_per_atom": 9.7, "centre_eV": -3.54, "lower_mark_eV": -4.4, "upper_mark_eV": -2.5}, "Sn 5s": {"electrons_per_atom": 1.4, "centre_eV": -7.88, "lower_mark_eV": -10.1, "upper_mark_eV": -2.7}, "Sn 5p": {"electrons_per_atom": 3.1, "centre_eV": -3.21, "lower_mark_eV": -6.6, "upper_mark_eV": -0.8}}, "states_at_the_fermi_level_per_eV_per_atom": 0.23, "mean_states_per_eV_per_atom_in_ranges_from_the_fermi_level": {"−1.5 to 0 eV": 0.44, "−0.3 to 0 eV": 0.25, "0 to 0.3 eV": 0.23, "0 to 1.5 eV": 0.31}, "shares_at_the_fermi_level_percent": {"Y 4d": 38, "Sn 5p": 36, "Cu 3d": 10, "Sn 5s": 5, "the rest": 12}, "states_at_the_fermi_level_per_eV_per_atom_of_its_element": {"Y 4d": 0.43, "Cu 3d": 0.054, "Sn 5s": 0.027, "Sn 5p": 0.2}}, "structure": {"cell": {"a": 11.032, "b": 4.177, "c": 4.663, "beta": 109.27}, "sites": [["Y", "2a", 0, 0, 0], ["Cu", "4i", 0.2598, 0, 0.8576], ["Sn", "4i", 0.3636, 0, 0.4368]], "relaxed_in": "r²SCAN", "starting_structure": "a calculated one from the Alexandria database"}, "ground_state": {"method": "r²SCAN", "program": "our DFT code", "energy_above_hull_meV_per_atom": 26, "magnetic_order": "none"}, "notes_on_the_results": {"notes": ["Within 1.5 eV of the Fermi level the density of states, per eV and atom and averaged over about 0.1 eV, is highest (0.60) at the upper end of that range. Within 1.5 eV of the Fermi level it is lowest (0.17) at +0.75 eV."]}, "run_times": {"this_property": ["Our DFT code, r²SCAN single point with density of states (5 atoms, 648 k-points, 4,335-point k-mesh for the density of states): 21 s on 16 vCPUs (AMD EPYC)."]}}